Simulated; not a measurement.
{"formula": "Ag3AuIn3O8", "space_group": "P-1", "property": "Bader charges", "method": {"name": "r²SCAN, with Bader's analysis of the density", "program": "our DFT code", "known_error": "In our tests on over 100 crystals, our DFT code's and VASP's mean charges of an element differed by 0.01 e in the median, and by about 0.3 e at most, in perchlorates, where our DFT code's match a calculation with all the electrons."}, "notes": ["Sites are numbered by element in the order of the structure's list, and are given only where an element's atoms differ by 0.05 e or more.", "A Bader charge is not an oxidation state: in a salt it's usually smaller, and in an alloy it also counts how the atoms share the space.", "Our own script averages the atoms' charges, and gives any maximum of the density on a bond between two like atoms of a non-metal or metalloid to those atoms.", "The values leave out spin–orbit coupling.", "The remaining notes are on the crystal's structure and ground state.", "The gap of an oxide of Zn, Cd, In or tetravalent Sn in r²SCAN is often half the real one.", "r²SCAN can choose the wrong magnetic order, or give one to a crystal that really has none."], "values": {"mean_charges_e": {"Ag": 0.57, "Au": 1.38, "In": 1.95, "O": -1.12}, "charges_of_unlike_sites_e": {"O1": -1.07, "O2": -1.09, "O3": -1.07, "O4": -1.23}, "mean_basin_volumes_Å3": {"Ag": 24.3, "Au": 14.4, "In": 11.9, "O": 13.7}}, "structure": {"cell": {"a": 6.477, "b": 6.549, "c": 7.147, "alpha": 64.81, "beta": 67.85, "gamma": 60.78}, "sites": [["Ag", "1a", 0, 0, 0], ["Ag", "1c", 0, 0.5, 0], ["Ag", "1d", 0.5, 0, 0], ["Au", "1g", 0, 0.5, 0.5], ["In", "1b", 0, 0, 0.5], ["In", "1f", 0.5, 0, 0.5], ["In", "1h", 0.5, 0.5, 0.5], ["O", "2i", 0.1099, 0.6033, 0.6677], ["O", "2i", 0.1308, 0.0818, 0.681], ["O", "2i", 0.3518, 0.3939, 0.3475], ["O", "2i", 0.3733, 0.89, 0.3285]], "relaxed_in": "r²SCAN", "starting_structure": "a calculated one from the Alexandria database"}, "ground_state": {"method": "r²SCAN", "program": "our DFT code", "energy_above_hull_meV_per_atom": 113, "magnetic_order": "antiferromagnetic"}, "notes_on_the_results": {"notes": ["The remaining notes are on the crystal's structure and ground state.", "The crystal's relaxation began in space group C2/m with 15 atoms in the primitive cell, and didn't keep that symmetry."]}, "run_times": {"this_property": ["Our DFT code, r²SCAN single point with Bader charges (30 atoms, 200 k-points, spin-polarised): 3.4 min on 16 vCPUs (AMD EPYC)."]}}